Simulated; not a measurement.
{"property": "XPS core-level shifts at a defect", "host": "β-Ga₂O₃", "formula": "Ga2O3", "space_group": "C2/m", "defect": "Li on a site of Ga", "symbol": "Li_Ga(-2)", "charge": -2, "series": ["Core-level shifts of the host's atoms around a guest on a site of Ga in β-Ga₂O₃"], "method": "Every value is calculated by DFT, and not measured, in the plane-wave PAW program VASP 6.6.1. The cell has 170 sites, on a lattice from r²SCAN in our DFT code, with one mean-value k-point, a cutoff of 410 eV, a finer grid for the density than usual and the PAW files Ga_d_GW, Li_GW and O. The start is the lowest state of this charge in an earlier search of many sites, shapes and spins, in r²SCAN and HSE06. Its relaxation is in the meta-GGA r²SCAN, as a closed shell. That state's bonds, charges and core levels are used to choose at most three atoms, within 5.5 Å of the defect. On that structure, r²SCAN, the screened hybrid HSE06 and the GGA PBEsol give each one's binding energy as the difference of two total energies (ΔSCF), without and with a whole core hole. Its electron leaves the cell, the valence electrons relax, and the atoms and the other core electrons are held. The hole has no spin, and there is no spin–orbit coupling. Such an energy holds a constant of the PAW file, so only its shift is given, from a reference in the same supercell. Our own code aligns each cell with the perfect one by its far atoms' core levels, and takes out the potential of a charged defect's images, as Kumagai and Oba's point charges (Phys. Rev. B 89, 195205) in the crystal's calculated static permittivity. Bader charges are from critic2, with the smooth valence density summed in the whole density's basins, so they can differ from all-electron ones. The warm-ups start from neutral atoms' density, which in a charged cell draws a harmless warning from VASP's mixer (BRMIX).", "definitions": "A positive shift is to a higher binding energy. It's that between two peaks of one sample, with one Fermi level, in the limit of few defects. A defect that moves the Fermi level also moves all the peaks together, which isn't counted. A charged defect's own potential is counted, with no screening by free carriers or by a nearby defect of the other sign. The initial-state part is from the Kohn–Sham core level in the ground state, and the screening part is the rest, which is negative where the electrons screen the hole better than at the reference. The final state is the one that an SCF with a closed shell reached, and there are no satellites, widths or intensities. Few atoms lie beside a dilute defect, so a shift doesn't show that its peak could be seen. A small v is a vacancy.", "lab_check": "This method missed its lab check, whose mark was a mean miss of 25%. On 36 shifts of a host's atom with one or two known bonds changed, r²SCAN's mean miss was 0.63 eV, or 56% of the measured shifts' mean size (59% in HSE06 and 52% in PBEsol). Of the 34 that were measured at 0.3 eV or more, it gave 33 the right sign and 1 almost no shift, but it gave the smaller shift of Si–H in silicon the wrong sign. All are lines of O, C, Si, Ge or As, so no metal's line was checked, and none was measured at a lone defect in a bulk crystal. They are of the same bond at a surface, at an interface or in a film, where its strain, screening and charge differ. Our shift was too large in 13 of the 14 where our defect was charged (mostly O–H), and too small in 15 of the 22 where it was neutral. On 6 shifts between two forms of a guest, mostly in heavily doped or implanted samples, r²SCAN's mean miss was 2.55 eV (89%), with every sign right. Most of that miss is from two shifts in SiO₂ between forms of opposite charge, which it made about 2.5 times too large.", "known_error": "In our tests in r²SCAN, a cell about twice as large moved 35 shifts at 16 charged defects by a mean 0.02 eV (1.5% of their mean size) and at most 0.08, and 12 shifts at 6 neutral ones by a mean 0.04 eV (6%) and at most 0.15, at a deep defect in silicon. A cutoff of 600 eV with harder PAW files for the light elements moved 20 shifts by a mean 0.01 eV (0.7%). Like atoms' core levels in the perfect cells differ by up to 0.04 eV, and mostly by under 0.01, so a shift of under 0.1 eV means little. Searching 61 defects again, with three times the random moves, found a lower state at 7 of their 183 stable charges (4%).", "notes": ["Li's own line isn't given, as this defect is the reference for Li's other forms in this crystal."], "lines": [{"line": "O 1s", "atom": "O4", "which": "the O whose bonds the defect changes most, or one of several such, which is on or near a site of its own, 2.0 Å from the nearest part of the defect", "neighbours_in_r²SCAN": "2 Ga at 1.79 to 1.87 Å and 1 Li at 2.03 Å", "Bader_charge_in_r²SCAN_e": -1.31, "against": "the line of O on the same kind of site in the perfect crystal", "shift_eV": {"r²SCAN": -1.63, "HSE06": -1.67, "PBEsol": -1.57}, "shift_from_the_mean_line_of_all_its_sites_eV": {"r²SCAN": -1.85, "HSE06": -1.9, "PBEsol": -1.79}, "agreement_between_methods": "The three methods agree on the sign. They span 0.10 eV, or 6% of their mean size.", "parts_in_r²SCAN_eV": {"initial_state": -1.67, "screening": 0.04}, "alignment_and_images_included_in_r²SCAN_eV": -0.67, "reference_sites_in_r²SCAN": [{"share": 0.33, "neighbours": "4 Ga at 1.87 to 2.08 Å", "Bader_charge_e": -1.31, "shift_from_the_mean_eV": 0.1}, {"share": 0.33, "neighbours": "3 Ga at 1.84 to 1.94 Å", "Bader_charge_e": -1.3, "shift_from_the_mean_eV": 0.12}, {"is_this_atom's": true, "share": 0.33, "neighbours": "3 Ga at 1.84 to 1.94 Å", "Bader_charge_e": -1.3, "shift_from_the_mean_eV": -0.22}]}, {"line": "Ga 2p", "atom": "Ga8", "which": "of the Ga at and around the defect, the one with the largest initial-state shift, which is on or near a site of its own, 3.0 Å from the nearest part of the defect", "neighbours_in_r²SCAN": "6 O at 1.87 to 2.16 Å", "Bader_charge_in_r²SCAN_e": 1.99, "against": "the line of Ga on the same kind of site in the perfect crystal", "shift_eV": {"r²SCAN": -0.98, "HSE06": -1.0, "PBEsol": -0.94}, "shift_from_the_mean_line_of_all_its_sites_eV": {"r²SCAN": -1.03, "HSE06": -1.05, "PBEsol": -1.01}, "agreement_between_methods": "The three methods agree on the sign. They span 0.06 eV, or 6% of their mean size.", "parts_in_r²SCAN_eV": {"initial_state": -0.98, "screening": 0.0}, "alignment_and_images_included_in_r²SCAN_eV": -0.66, "reference_sites_in_r²SCAN": [{"share": 0.5, "neighbours": "4 O at 1.84 to 1.87 Å", "Bader_charge_e": 1.91, "shift_from_the_mean_eV": 0.04}, {"is_this_atom's": true, "share": 0.5, "neighbours": "6 O at 1.94 to 2.08 Å", "Bader_charge_e": 2.0, "shift_from_the_mean_eV": -0.04}]}], "structure_in_r²SCAN": {"shape": "One Li lies on a 6-fold site of Ga, with 6 O at 1.98 to 2.26 Å. The site of Ga that holds Li is of kind 2 of 2, which has 6 O at 1.94 to 2.07 Å in the perfect crystal.", "largest_force_eV_per_Å": 0.03, "triplet_above_the_closed_shell_at_this_structure_and_k_point_eV": 3.43, "nearest_and_most_shifted_atoms": {"columns": "atom, x, y and z (Å from the defect's middle), Bader charge (e), and initial-state shift (eV; Ga 2p and O 1s) from its own site in the perfect crystal, or for one of the defect's own atoms from its reference", "rows": ["Li1 0.000 0.000 0.000 +0.87 –", "O2 -1.959 -0.003 -0.288 -1.29 -1.63", "O3 0.468 -1.618 -1.135 -1.31 -1.67", "O4 0.469 1.616 -1.141 -1.31 -1.67", "O5 1.921 -0.002 0.861 -1.31 -1.45", "O6 -0.184 1.655 1.518 -1.31 -1.42", "O7 -0.186 -1.663 1.524 -1.31 -1.42", "Ga8 -0.021 2.970 0.053 +1.99 -0.98", "Ga9 -0.028 -2.973 0.060 +1.99 -0.98", "Ga10 1.647 1.493 2.131 +2.00 -0.91", "Ga11 1.650 -1.494 2.131 +2.00 -0.91", "Ga12 3.102 -0.003 -0.525 +1.91 -0.76", "Ga13 -0.134 -1.520 -2.817 +1.89 -0.86", "Ga14 -0.137 1.521 -2.822 +1.89 -0.86", "Ga15 -2.917 1.489 -0.555 +1.89 -0.86", "Ga16 -2.919 -1.494 -0.552 +1.89 -0.86"]}, "primitive_cell_Å": ["0.0000 3.0398 0.0000", "-1.3888 0.0000 5.6410", "6.1283 -1.5199 0.0022"], "supercell_matrix": [[-2, -2, -1], [-4, 1, 0], [1, -1, -2]], "nearest_image_Å": 12.6}, "run_times": ["r²SCAN relaxation in VASP, with core levels and a triplet's single point (170 atoms): 1,922 s on 16 vCPUs (AMD EPYC).", "r²SCAN relaxation of the perfect cell in VASP, with core levels (170 atoms): 1,010 s on 16 vCPUs (AMD EPYC).", "r²SCAN single point in VASP, and its Bader charges in critic2, 2 runs (170 atoms): 614 to 624 s each on 16 vCPUs (AMD EPYC).", "r²SCAN single points without a core hole and with each, in VASP, from a semilocal warm-up, 3 runs (170 atoms): 1,221 to 2,180 s each on 16 vCPUs (AMD EPYC).", "HSE06 single point without a core hole, in VASP, from a semilocal warm-up, 2 runs (170 atoms): 2,408 to 2,828 s each on 16 vCPUs (AMD EPYC).", "HSE06 single point with a core hole, in VASP, from a semilocal warm-up, 7 runs (170 atoms): 2,048 to 3,578 s each on 16 vCPUs (AMD EPYC, Intel Xeon).", "PBEsol single points without a core hole and with each, in VASP, from a semilocal warm-up, 3 runs (170 atoms): 679 to 888 s each on 16 vCPUs (AMD EPYC).", "PBEsol single point without a core hole, in VASP, from a semilocal warm-up (170 atoms): 371 s on 16 vCPUs (AMD EPYC)."]}